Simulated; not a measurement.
{"material": "amorphous Ge₄₇S₅₃", "family": "infrared chalcogenide glasses", "design": {"base": "Ge", "second": "S", "second_percent": 53, "third": null, "third_percent": 0, "fourth": null, "fourth_percent": 0}, "nominal_atomic_percent": {"Ge": 47.0, "S": 53.0}, "method": "A learned potential (a NEP) cooled 6 melts of about 100 atoms (starting temperature 1200 K) at 0.7 K/ps, under 0.3 GPa, and another, PET-MAD, annealed them. r²SCAN+rVV10 then relaxed each glass's atoms and volume at 0 K. The melts were cooled under a load, which was chosen to bring six trial glasses near their measured densities. So fast a quench leaves more disorder than a real glass has, and the composition may really crystallise or unmix. VASP then calculated the cells in r²SCAN+rVV10 at one k-point, without spin. A cell counts as relaxed if no force is over 0.15 eV/Å. A learned potential proposes how the ions follow a strain or a field, and directions in which it slides are pinned. That can leave one cell's modulus a fifth too high. The moduli are Voigt's averages, an upper bound. Neighbours are counted within 0.4 Å of the sum of their covalent radii but not across four-membered rings, and their means are over the atoms. The mean bond length averages each kind of bond's median. The formation energy is from the elements' crystals and molecules, whose runs had their own cutoff and k-meshes, with no correction. The electrons' responses are plain r²SCAN's. The spectrum is of independent electrons on a finer mesh, with the empty bands raised by HSE06's shift. Tauc's line is fitted where α is 100,000 to 400,000 per cm. The index is at 1550 nm, from that spectrum alone. The index leaves out the defects' absorption, below the Tauc gap or under 0.25 eV in r²SCAN. From that cut up to the foot of the range of Tauc's fit, or to 0.2 eV above the cut if that is higher, ε₂ is capped by a curve of Tauc's form, (1 − cut/E)², which is scaled to meet the spectrum there, so that ε₂ falls to zero with no step. That shape is a choice. The index's standard error holds the cut and the cap still. A nearly gapless cell's index can be a fifth from the others'.", "check_against_measurements": {"summary": "Against measurements on chalcogenide films and glasses, this method's mean error, and its root-mean-square error in a change, were: density 3% low and 4% (32 cases, and 1 with no value); Young's modulus 14% low and 20% (32 cases); index 7% high and 11% (18 cases); dielectric constant κ 4% high and 24% (8 cases, and 2 with no value); Tauc gap 22% low and 29% (27 cases). Over amorphous materials of all sorts, they were 1% high and 2% for 50 bond lengths, and 1% high and 13% for 53 coordination numbers. Between like materials the Tauc gap did no better than predicting no change. There were too few cases to judge dielectric constant κ. No formation energy or thermal conductivity was compared. The check didn't have the cap on the spectrum, so the errors with that are untested.", "properties": {"density": {"bar": "met", "least_change_taken_as_resolved": "10%"}, "Young's modulus": {"bar": "missed, with an error in a change of 20%, against a bar of 13% and 44% for predicting no change", "least_change_taken_as_resolved": "22%"}, "refractive index": {"bar": "missed, with an error in a change of 11%, against a bar of 3.5% and 22% for predicting no change", "least_change_taken_as_resolved": "13%"}, "mean bond length": {"bar": "missed, with an error in a change of 2.7% among films, against a bar of 2% and 22% for predicting no change", "least_change_taken_as_resolved": "4%"}, "mean coordination number": {"bar": "missed, with an error in a change of 13% (15% among films), against a bar of 10% and 69% for predicting no change", "least_change_taken_as_resolved": "17%"}}, "failed": {"Tauc gap, between like materials": "an error in a change of 29%, against a bar of 9% and 24% for predicting no change"}}, "density_g_per_cm3": {"mean": 3.5, "standard_error": 0.029, "cells": 6}, "youngs_modulus_gpa": null, "refractive_index": {"mean": 2.882, "standard_error": 0.035, "cells": 4}, "static_dielectric_constant": {"mean": 17.389, "standard_error": 1.024, "cells": 4}, "tauc_gap_ev": {"mean": 1.126, "standard_error": 0.073, "cells": 4}, "mean_coordination": {"mean": 2.9, "standard_error": 0.005, "cells": 6}, "mean_bond_length_angstrom": {"mean": 2.351, "standard_error": 0.008, "cells": 6}, "formation_energy_ev_per_atom": {"mean": -0.188, "standard_error": 0.002, "cells": 6}, "reuss_lower_bound_on_youngs_modulus_gpa": null, "neighbours": {"Ge": {"Ge": {"number": 0.887, "median_distance_angstrom": 2.549}, "S": {"number": 2.642, "median_distance_angstrom": 2.318}}, "S": {"Ge": {"number": 2.343, "median_distance_angstrom": 2.318}}}, "spectrum": {"note": "Near and below the gap it includes the defect states that so fast a quench leaves. There one cell's transition can dominate, and so coarse a mesh can exaggerate it. Points that those lowest transitions dominate are left out.", "photon_energy_ev": [0.1, 1.1, 1.6, 2.1, 2.6, 3.1, 3.6, 4.1], "epsilon_2": [0.0, 1.896, 1.339, 3.307, 4.153, 5.303, 6.808, 8.006]}, "each_cells_hse06_gap_between_levels_at_gamma_ev": [1.018, 1.628, 1.357, 0.918], "hse06_shift_of_the_spectrum_ev": 0.442, "each_cells_refractive_index": [2.898, 2.816, 2.841, 2.971], "notes_on_the_results": {"why_null": "Values of youngs_modulus_gpa and reuss_lower_bound_on_youngs_modulus_gpa that aren't known to be sound are left out.", "remarks": ["HSE06's highest filled and lowest empty levels at Γ may be a defect's.", "HSE06's shift is how much further apart it puts the six levels on each side of the gap, on average, than r²SCAN does.", "Tauc's line is fitted to the cells' mean r²SCAN spectrum of independent electrons, raised by HSE06's shift, where α is 100,000 to 400,000 cm⁻¹.", "The cells that have a spectrum have a mean density of 3.529 g/cm³.", "The index depends on the place and the shape of its cut. With a linear ramp from 0.2 eV below the cut to 0.2 eV above it, in place of the cap, it would be 2.949."]}, "run_times": ["melt and quench on a learned NEP in LAMMPS, and an anneal on PET-MAD-S 1.6, 6 runs (100 atoms): 1,607 to 1,639 s each on 4 vCPUs (AMD EPYC).", "r²SCAN+rVV10 relaxation in VASP, 6 runs (100 atoms): 369 to 1,785 s each on 16 vCPUs (AMD EPYC, Intel Xeon).", "r²SCAN response to a field in VASP, 4 runs (100 atoms): 1,000 to 2,429 s each on 16 vCPUs (AMD EPYC, Intel Xeon).", "r²SCAN+rVV10 force constants in VASP, 4 runs (100 atoms): 405 to 638 s each on 16 vCPUs (AMD EPYC, Intel Xeon).", "r²SCAN+rVV10 elastic constants in VASP, 6 runs (100 atoms): 585 to 850 s each on 16 vCPUs (AMD EPYC, Intel Xeon).", "HSE06 levels in VASP, 4 runs (100 atoms): 92 to 110 s each on 16 vCPUs (AMD EPYC, Intel Xeon).", "r²SCAN optical spectrum in VASP, 4 runs (100 atoms): 360 to 584 s each on 16 vCPUs (AMD EPYC, Intel Xeon)."]}